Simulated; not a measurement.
{"formula": "LaCuO2", "space_group": "R-3m", "property": "relaxed structure and ground state", "method": {"name": "B3LYP", "program": "dft", "in_general": "The crystal is relaxed with density functional theory in a plane-wave PAW code, using B3LYP, a hybrid functional that was fitted to molecules, with a fifth of exact exchange, with spin. DFT starts from a learned potential's guess (PET-MAD or PET-OMat) where that lies near the starting structure, and from the starting structure too where the guess goes far. A few collinear magnetic orders are tried wherever a moment survives, and the relaxation keeps the starting symmetry unless such an order lowers it. All this is at 0 K, for perfectly ordered crystals, without zero-point energy, spin–orbit coupling, a Hubbard U or long-range dispersion forces. Here r²SCAN relaxes each crystal first and searches its magnetic orders. B3LYP then relaxes it again on a coarser k-mesh, and its energy is corrected to the usual mesh by the change that r²SCAN shows between the two. In HSE06, where we tested it, that leaves an error of about 2 meV per atom in an insulator, and up to 20 in a metal. Where both functionals give a crystal no moments and a gap of over 0.15 eV, and r²SCAN shows that the coarser mesh displaces its structure, that is corrected in the same way."}, "structure": {"cell": {"a": 3.877, "c": 17.194}, "sites": [["La", "3a", 0, 0, 0], ["Cu", "3b", 0, 0, 0.5], ["O", "6c", 0, 0, 0.3941]], "relaxed_in": "B3LYP", "starting_structure": "a measured one from the Crystallography Open Database", "before_relaxation": {"space_group": "R-3m", "cell": {"a": 3.83, "c": 17.1}, "sites": [["La", "3a", 0, 0, 0], ["Cu", "3b", 0, 0, 0.5], ["O", "6c", 0, 0, 0.392]]}}, "values": {"volume_Å3_per_atom": 18.65, "density_g_per_cm3": 5.22, "formation_energy_eV_per_atom": -2.65, "band_gap_eV": 4.44, "least_direct_gap_eV": 4.5, "magnetic_order": "none"}, "measured": ["Measured at an unlisted temperature: a = 3.830 Å and c = 17.100 Å (Haas and Kordes, Zeitschrift für Kristallographie 129, 259, 1969; COD 9008169). The relaxed volume is 3.0% larger. In the measured cell, the relaxed fractional coordinates put every atom within 0.04 Å of its measured place."], "notes_on_the_results": {"notes": ["Relaxed LaCuO₂: space group R-3m, 4 atoms in the primitive cell, 18.65 Å³ per atom, 5.22 g/cm³", "Neighbours: La has 6 O at 2.47 Å. Cu has 2 O at 1.82 Å (180° apart). O has 1 Cu at 1.82 Å and 3 La at 2.47 Å. The shortest La–Cu distance is 3.64 Å, La–La 3.88 Å and Cu–Cu 3.88 Å.", "Formation energy: −2.650 eV per atom, from double hcp La (space group P6_3/mmc), fcc Cu (space group Fm-3m) and O₂ molecules.", "Magnetism: no moments.", "r²SCAN had relaxed the crystal to 18.09 Å³ per atom.", "Band gap (B3LYP): 4.44 eV, indirect, from a point near k = (0.29, 0.29, 1.5) to the zone-boundary point k = (0.5, 0, 0.5). The least direct gap is 4.50 eV, at the zone-boundary point k = (0.5, 0, 0.5). On this structure r²SCAN's gap is 2.82 eV, from the zone-boundary point k = (0, 0, 1.5) to the zone-boundary point k = (0.5, 0, 0.5), and its least direct gap is 2.83 eV. Here k is in the reciprocal axes of the conventional cell."]}, "run_times": {"this_calculation": ["r²SCAN single point, 4 runs (4 atoms): from 3 s (108 k-points) to 4 s (500 k-points) on 4 vCPUs (AMD EPYC), summing to 15 s.", "r²SCAN relaxation (4 atoms, 196 k-points, 5 steps): 5 s on 4 vCPUs (AMD EPYC).", "B3LYP relaxation (4 atoms, 108 k-points, 5 steps): 10 s on 16 vCPUs (AMD EPYC).", "r²SCAN single point with band energies, 2 runs (4 atoms, 196 k-points): 3 s (bands at 8 k-points) and 5 s (bands at 100 k-points) on 4 vCPUs (AMD EPYC).", "B3LYP single point with band energies (4 atoms, 196 k-points, bands at 1 k-point): 14 s on 16 vCPUs (AMD EPYC).", "Together these used 8.3 vCPU-minutes."]}}